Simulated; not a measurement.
{"formula": "Zr4Ag3Au", "space_group": "P4mm", "property": "Bader charges", "method": {"name": "r²SCAN, with Bader's analysis of the density", "program": "our DFT code", "known_error": "In our tests on over 100 crystals, our DFT code's and VASP's mean charges of an element differed by 0.01 e in the median, and by about 0.3 e at most, in perchlorates, where our DFT code's match a calculation with all the electrons."}, "notes": ["Sites are numbered by element in the order of the structure's list, and are given only where an element's atoms differ by 0.05 e or more.", "A Bader charge is not an oxidation state: in a salt it's usually smaller, and in an alloy it also counts how the atoms share the space.", "Our own script averages the atoms' charges, and gives any maximum of the density on a bond between two like atoms of a non-metal or metalloid to those atoms.", "Electrons between the atoms, as in an electride, count as an atom's unless the density has a maximum there.", "The values leave out spin–orbit coupling."], "values": {"mean_charges_e": {"Zr": 0.85, "Ag": -0.72, "Au": -1.24}, "charges_of_unlike_sites_e": {"Zr1": 0.36, "Zr2": 1.02, "Zr3": 1.01}, "mean_basin_volumes_Å3": {"Zr": 18.4, "Ag": 20.7, "Au": 24.0}}, "structure": {"cell": {"a": 4.938, "c": 6.548}, "sites": [["Zr", "1a", 0, 0, 0], ["Zr", "1b", 0.5, 0.5, 0.0078], ["Zr", "2c", 0.5, 0, 0.7118], ["Ag", "1a", 0, 0, 0.4701], ["Ag", "2c", 0.5, 0, 0.2447], ["Au", "1b", 0.5, 0.5, 0.4825]], "relaxed_in": "r²SCAN", "starting_structure": "a calculated one from the Open Quantum Materials Database"}, "ground_state": {"method": "r²SCAN", "program": "our DFT code", "energy_above_hull_meV_per_atom": 0, "magnetic_order": "none"}, "run_times": {"this_property": ["Our DFT code, r²SCAN single point with Bader charges (8 atoms, 588 k-points): 43 s on 4 vCPUs (AMD EPYC)."]}}